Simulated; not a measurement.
{"formula": "C8H3BrS3", "space_group": "P2_1/c", "property": "refractive index and optical absorption", "method": {"name": "r²SCAN+rVV10 by independent particles, moved to HSE06's gap, without excitons, local fields, phonons or spin–orbit coupling", "program": "dft", "known_error": "In our tests on three crystals of molecules or rare-gas atoms the refractive index was 6 to 9% too high, partly because their relaxed cells are denser than the measured ones."}, "notes": ["Local fields, which are strong in a molecule or a molecular ion, would lower the index most along its bonds, and can halve the birefringence.", "The onsets rest on HSE06's gap, which is too narrow in such crystals, and leave out excitons, which lower a real edge and so take back much of that error, or reverse it. In our two tests, that gap lay 0.3 and 0.4 eV above the measured edge of absorption.", "The remaining notes are on the crystal's structure and ground state.", "In a crystal of molecules, the gap in r²SCAN+rVV10 was typically 35 to 45% narrower than by G₀W₀ in our tests."], "structure": {"cell": {"a": 15.653, "b": 3.887, "c": 15.744, "beta": 116.57}, "sites": [["C", "4e", 0.0667, 0.1501, 0.3829], ["C", "4e", 0.1256, 0.205, 0.9685], ["C", "4e", 0.2181, 0.1119, 0.9777], ["C", "4e", 0.2282, 0.194, 0.8979], ["C", "4e", 0.2282, 0.5435, 0.6251], ["C", "4e", 0.2757, 0.5379, 0.5689], ["C", "4e", 0.3679, 0.6839, 0.618], ["C", "4e", 0.39, 0.7133, 0.2082], ["H", "4e", -0.0051, 0.0532, 0.3572], ["H", "4e", 0.2891, 0.158, 0.8841], ["H", "4e", 0.4544, 0.5937, 0.26], ["S", "4e", 0.1118, 0.1124, 0.0708], ["S", "4e", 0.1257, 0.1262, 0.3138], ["S", "4e", 0.2964, 0.7112, 0.7355], ["Br", "4e", 0.4506, 0.7421, 0.5613]], "relaxed_in": "r²SCAN+rVV10", "starting_structure": "a measured one from the Crystallography Open Database"}, "values": {"refractive_index_at_long_wavelengths": 2.03, "electronic_permittivity": 4.1, "refractive_index_at_589_nm": 2.11, "refractive_index_at_589_nm_by_polarisation": {"along b": 1.8, "nearly perpendicular to the bc plane": 2.16, "at 4° from c": 2.34}, "birefringence_at_long_wavelengths": 0.477, "birefringence_at_589_nm": 0.545, "abbe_number": 15, "onset_of_direct_absorption_at_1_per_μm_eV": 3.68, "onset_above_band_gap_eV": 0.0, "onset_of_direct_absorption_at_10_per_μm_eV": 3.79, "direct_absorption_at_589_nm_per_μm": 0, "efficiency_of_an_ideal_solar_cell_0.5_μm_thick_by_direct_absorption_percent": 0.6}, "ground_state": {"method": "r²SCAN+rVV10", "program": "dft", "energy_above_hull_meV_per_atom": 263, "magnetic_order": "none"}, "notes_on_the_results": {"notes": ["Every transition is moved up by 0.68 eV, which makes the least direct gap 3.68 eV, as in HSE06. That is also its band gap.", "The transition across r²SCAN+rVV10's least direct gap, at Γ, is weak: its Kane energy 2|p|²/m is 0.15 eV, as a mean over polarisations. Several states lie at each end, and the Kane energy is summed over those at one end. The first transition at that point whose mean Kane energy is 1 eV or more lies 0.10 eV higher.", "Some polarisation reaches 1 per μm at 3.68 eV, and at 3.79 eV all of them do, a spread of 0.11 eV. The first polarisation lies along b and the last at 10° from c, 90° apart.", "Up to 11 eV, the mean ε₂, smoothed by 0.1 eV, has 6 peaks, of which the lowest in energy and the most prominent are 3.2 at 4.0 eV, 5.8 at 4.6 eV, 4.1 at 5.5 eV and 4.2 at 8.7 eV.", "The remaining notes are on the crystal's structure and ground state.", "Its volume ends 5% smaller than in the measured structure from which it began. The calculation leaves out thermal and zero-point expansion."]}, "run_times": {"this_property": ["HSE06 single point with band energies (60 atoms, 15 k-points, bands at 8 k-points): 42 s on 32 vCPUs (Intel Xeon).", "r²SCAN+rVV10 single point with independent-particle optics (60 atoms, 24 k-points, 12-point k-mesh for the optics, 301 bands, k·p interpolation between the k-points): 51 s on 16 vCPUs (AMD EPYC).", "r²SCAN+rVV10 single point with independent-particle optics (60 atoms, 24 k-points, 1 k-point for the optics, 94 empty bands): 38 s on 16 vCPUs (AMD EPYC).", "Together these used 46 vCPU-minutes."]}}